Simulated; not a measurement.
{"property": "adsorption energy", "adsorbate": "WF6", "adsorbate_name": "tungsten hexafluoride", "adsorbate_formula": "F6W", "surface": "α-quartz SiO₂(0001) with 9.7 geminal silanols per nm²", "series": ["Adsorption of compounds of W on α-quartz SiO₂(0001) with 9.7 geminal silanols per nm², changing the ligands", "Adsorption of WF6 on hydroxylated SiO₂, changing its form and face", "Adsorption of WF6 on α-quartz SiO₂(0001), changing how the surface is ended"], "definition": "The energy of the slab with one adsorbate, less those of the relaxed clean slab and the free adsorbate, so that a negative one means binding. It has no zero-point, thermal or spin–orbit term.", "method": "Plane-wave PAW DFT, with a dipole correction and Gaussian smearing of 0.01 eV, extrapolated to none. r²SCAN+rVV10 relaxed the slabs at a cutoff of 570 eV with the Γ point. rev-vdW-DF2, RPBE-D3, HSE06-D3 and ωB97M-V are self-consistent single points on those structures, at 510 eV (570 for ωB97M-V). D3 is the dftd3 library's, with zero damping for RPBE and Becke–Johnson damping for HSE06. The free adsorbate is in a box, at Γ. The DFT code's cutoffs are the middle of a smooth edge, and its single points have its search for lower electronic states. The slab's runs have no spin, and that with the adsorbate was tested for a magnetic state.", "slab": "The slab was cut from the bulk crystal, with five planes of Si. Its lowest layers are held at the bulk's places, and their cut bonds are capped with OH. Its top was annealed with the learned potential PET-MAD-S 1.6, and r²SCAN+rVV10 then chose among several forms. Its cell has 35 Si, 84 O and 28 H, and one adsorbate on one side, which is 0.70 per nm².", "search": "The learned potential PET-MAD with D3 and another learned potential proposed poses from 240 starts and 48 further moves. DFT took a few steps in 10 trials, and went on to relax 4. The search was for the whole molecule, and didn't look for its reactions, whose products may lie much lower. Starts were put in contact, so a barrier may lie between the gas and a structure here.", "known_errors": "Against 14 measured energies of small molecules on hydroxylated silica, r²SCAN+rVV10 failed our check. It missed them by 0.51 eV on average (95% of their mean), mostly binding too strongly, and changes between like cases by 0.30 eV (326%). The other methods' errors in the energies were 83% in rev-vdW-DF2, 78% in RPBE-D3, 101% in HSE06-D3 and 93% in ωB97M-V. All but one of those cases set a powder against the best site of a small patch of glass, which has deep hollows and strained Si. They leave out additions across a Si–O bond, by a rule made after the first results. On quartz, the one crystal, r²SCAN+rVV10's error was 5%. None of those adsorbates had F or W. In 76 adsorptions of molecules on silicon and, less often, its oxide and nitride, mostly weak ones, the mean differences from our values corrected to CCSD(T) were 8% (0.05 eV) for r²SCAN+rVV10, 10% for rev-vdW-DF2, 12% for ωB97M-V, 15% for RPBE-D3 and 17% for HSE06-D3. In 70 random cases, two searches that were at least as thorough as this one differed by over 0.05 eV in five (by up to 1.2 eV, or about 50%), and in a sixth only one of them found a minimum with the molecule whole. So a lower structure is missed in a few per cent or more. In 25 cases, 1.3 to 2 times the area moved the energy by 0.02 eV on average (1%), and 0.19 at most. In 27 cases on nine crystalline faces, a slab half as thick again moved it by 0.01 eV on average (1%) and 0.08 at most, but on rutile TiO₂(110) the thickness moved it by up to 0.3 eV (12%).", "adsorption_energy_eV": {"r²SCAN+rVV10": -0.34, "rev-vdW-DF2": -0.23, "RPBE-D3": -0.27, "HSE06-D3": -0.33, "ωB97M-V": -0.31}, "agreement": "The 5 functionals agree on the sign. They span 0.11 eV, or 32% of r²SCAN+rVV10's value.", "in_r²SCAN+rVV10": {"geometry": {"about": "A bond here is a distance within 0.4 Å of the sum of two covalent radii, or 0.3 Å with H.", "binding": "No atom of it is within bonding distance of the surface, and it has no ordinary hydrogen bond.", "pair_that_comes_nearest_to_a_bond_ang": {"adsorbate W to surface O": 3.73}, "height_of_its_lowest_F_over_the_outermost_O_ang": 1.38, "its_most_changed_bonds_free_and_adsorbed_ang": {"W–F": [[1.838, 1.848], [1.838, 1.836], [1.838, 1.836], [1.838, 1.837]]}, "largest_move_in_the_slab_but_for_H_ang": {"O": 0.04}, "shortest_distance_to_its_periodic_images_ang": 9.27}, "parts_of_the_energy_eV": {"straining_the_slab": 0.0, "straining_the_adsorbate": 0.0, "joining_the_two_in_those_shapes": -0.34}, "rVV10's_term_within_the_whole_eV": -0.21, "bader_charges_e": {"net_on_the_adsorbate's_atoms": -0.02}, "dipole_of_the_free_adsorbate_debye": 0.0, "shift_of_the_vacuum_level_on_adsorption_eV": -0.05, "other_relaxed_structures": [{"binding": "Its W is bonded to 1 O of the surface. It accepts 1 hydrogen bond.", "closest_bonds": ["adsorbate W (which had bonds to 6 F) to surface O (which had bonds to 1 H and 1 Si), 2.26 Å"], "energy_from_the_same_zero_eV": -0.23}], "structure": {"about": "In Å, from the slab's nearest atom, with z along the outward normal.", "cell_ang": [[12.878, 0.0, 0.0], [-6.439, 11.153, 0.0], [0.0, 0.0, 30.0]], "adsorbate": ["W -2.80 0.30 3.12", "F -2.28 0.33 1.35", "F -3.30 0.29 4.89", "F -4.29 1.31 2.70", "F -1.85 1.85 3.40", "F -3.75 -1.24 2.83", "F -1.32 -0.69 3.53"], "nearest_atoms_of_the_slab": ["H 0.00 0.00 0.00", "H -4.59 1.58 -0.02", "H -2.21 2.81 0.07", "H -1.29 -1.96 0.08", "O -2.75 -0.19 -1.43", "O -4.92 -0.18 0.09", "O -0.33 -1.78 0.10", "O -4.18 2.45 -0.21", "O -1.25 3.01 0.09", "O 0.42 0.86 -0.20", "Si -4.00 -1.08 -0.92", "O -3.26 -2.33 -0.20", "H -3.67 -3.20 -0.01", "Si -0.33 2.11 -0.91", "H -5.88 -0.37 0.07"]}}, "orbital_levels_from_the_vacuum_eV": {"about": "A thin slab's edges differ from a thick crystal's, and may be those of either face. An empty level within 1.2 eV of the vacuum is left out.", "r²SCAN+rVV10": {"clean_slab_over_the_whole_zone": {"highest_filled": -8.37, "lowest_empty": -1.91}, "free_adsorbate": {"highest_filled": -11.17, "lowest_empty": -5.23}, "with_the_adsorbate_on_the_mesh": {"highest_filled": -8.33, "lowest_empty": -5.3, "shares_of_those_on_the_adsorbate": [0.0, 1.0]}}, "HSE06": {"clean_slab_over_the_whole_zone": {"highest_filled": -9.29, "lowest_empty": -1.64}, "free_adsorbate": {"highest_filled": -12.37, "lowest_empty": -4.98}, "with_the_adsorbate_on_the_mesh": {"highest_filled": -9.25, "lowest_empty": -5.03, "shares_of_those_on_the_adsorbate": [0.0, 1.0]}}}, "runs_below": "They are those on the slab with its adsorbate, and any that ran out of memory. The references' had like inputs, and are left out with their warnings. The first steps were stopped after six on purpose, which the DFT code can call a failure.", "run_times": ["relaxations with a learned potential, and not DFT (154 atoms): 36 s on one shared H100.", "search for poses with the learned potential PET-MAD-S 1.6.0 and D3 (154 atoms): 1,911 s on 16 vCPUs (AMD EPYC).", "r²SCAN+rVV10 first steps from several poses in the DFT code, 3 runs (154 atoms): 158 to 367 s each on 8 vCPUs (AMD EPYC).", "r²SCAN+rVV10 relaxation, 3 runs (154 atoms): 35 to 63 s each on 8 vCPUs (AMD EPYC).", "r²SCAN+rVV10 single point, 3 runs (154 atoms): 188 to 489 s each on 8 vCPUs (AMD EPYC, Intel Xeon).", "rev-vdW-DF2 and RPBE single points (154 atoms): 47 s on 8 vCPUs (AMD EPYC).", "HSE06 single point (154 atoms): 14 s on one H200.", "ωB97M-V single point (154 atoms): 21 s on one H200."]}